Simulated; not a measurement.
{"material": "amorphous Si₀.₆Zr₀.₄O₂ on Ge", "family": "amorphous insulators on silicon, germanium and other cubic channels", "design": {"channel": "Ge", "host": "Si", "guest": "Zr", "share": 0.4, "nitrogen": 0}, "what": "one cell of amorphous Si₀.₆Zr₀.₄O₂", "formula": "Zr14O70Si21", "method": "Quenched from the melt with the learned potential PET-MAD, which also gave the vibrations, and relaxed with its cell in r²SCAN (our DFT code). The gap with vibrations is from one snapshot, so its difference from the gap at rest is noisy. A gap is at Γ. It passes over one filled level for every 20 anions, and up to as many empty ones that are spread over fewer than ten atoms. The optical permittivity is from r²SCAN in VASP.", "check_against_measurements": {"summary": "This method failed its check, against internal photoemission from one group on 12 channels and photoemission from seven groups on silicon. Between channels, a change in the insulator's conduction edge over the channel's valence edge was 0.68 eV off (root mean square), where 0.5 was allowed and predicting no change gives 0.70. A change of insulator was 0.69 eV off for electrons, against 0.64, and 0.87 for holes, against 0.92. Without silica, both were about twice as far off as predicting no change. Against internal photoemission, the conduction edges of insulators other than silica lay 0.5 eV too low on silicon, on average, and 0.5 eV too high on germanium. Barriers for holes were 0.7 eV too high on average, and Al₂O₃'s and HfO₂'s on silicon 0.9 to 2.3 eV too high. Nine of the alloy channels weren't compared, SiGe among them. The channel's gap, which the barrier for electrons subtracts, is unchecked, as are the density, the permittivity and the bonds.", "properties": {}}, "caveats": ["By our own rule, a cell is partly crystallised if its cations' strongest Bragg peak is over half a perfect crystal's. Glassy ones have 0.15 to 0.4 of it, and some lie between.", "The hybrid's gaps of these glasses can miss those of real films by about 2 eV either way. Silica's is 9.9 eV against a measured 8.9 (Afanas'ev and Stesmans, 2000)."], "quench_ps": 13.8, "partly_crystallised": false, "density_g_cm3": 3.296, "optical_permittivity_zz": 2.926, "gap_ev": {"r2scan": 4.922, "hse06": 6.095, "dielectric_dependent_pbe0": 7.801, "dielectric_dependent_pbe0_with_vibrations": 7.737}, "cations": {"Si": {"anions_around": 4.095, "median_bond_angstrom": 1.624}, "Zr": {"anions_around": 5.786, "median_bond_angstrom": 2.098}}, "largest_force_left_ev_angstrom": 0.05, "structure_from_learned_potential": {"lattice_angstrom": [[11.468, 0.0, 0.0], [0.0, 11.468, 0.0], [0.0, 0.0, 11.468]], "sites_fractional": [["Si", 0.0137, 0.9083, 0.9288], ["O", 0.8202, 0.5758, 0.674], ["O", 0.591, 0.1738, 0.9692], ["Si", 0.5387, 0.0427, 0.7179], ["O", 0.757, 0.7968, 0.8052], ["O", 0.6627, 0.1892, 0.2611], ["O", 0.7788, 0.6931, 0.0163], ["O", 0.2929, 0.1519, 0.2642], ["O", 0.0184, 0.1041, 0.5805], ["O", 0.107, 0.1941, 0.1316], ["O", 0.832, 0.1725, 0.0993], ["O", 0.2705, 0.6799, 0.9815], ["O", 0.8778, 0.5762, 0.2249], ["O", 0.0575, 0.8794, 0.2038], ["Zr", 0.782, 0.8706, 0.1174], ["Si", 0.1829, 0.6262, 0.6331], ["Zr", 0.8863, 0.5459, 0.0542], ["O", 0.8077, 0.6245, 0.4487], ["Si", 0.5132, 0.8811, 0.3752], ["Zr", 0.8129, 0.9234, 0.4173], ["O", 0.1739, 0.425, 0.8696], ["Si", 0.9644, 0.1414, 0.4569], ["Si", 0.2371, 0.3043, 0.8307], ["O", 0.6591, 0.5971, 0.2734], ["O", 0.6386, 0.8577, 0.9972], ["O", 0.4054, 0.3708, 0.5878], ["O", 0.9895, 0.2228, 0.9426], ["Zr", 0.4877, 0.2092, 0.2509], ["O", 0.3201, 0.65, 0.5735], ["O", 0.1203, 0.4203, 0.2676], ["O", 0.2122, 0.9756, 0.614], ["O", 0.4543, 0.5287, 0.7504], ["Si", 0.6857, 0.7482, 0.9178], ["Si", 0.9361, 0.5257, 0.7333], ["O", 0.0446, 0.0901, 0.3413], ["Zr", 0.4513, 0.5284, 0.5535], ["O", 0.2757, 0.4627, 0.1153], ["O", 0.471, 0.3584, 0.1643], ["O", 0.5754, 0.6718, 0.8886], ["Zr", 0.5302, 0.0179, 0.005], ["Si", 0.7318, 0.6092, 0.5694], ["O", 0.6007, 0.3691, 0.841], ["Si", 0.1014, 0.1556, 0.9976], ["Si", 0.4709, 0.4207, 0.8401], ["Zr", 0.0947, 0.3419, 0.5784], ["Zr", 0.1855, 0.7868, 0.1147], ["O", 0.2267, 0.953, 0.3329], ["Si", 0.7506, 0.1077, 0.1922], ["O", 0.801, 0.782, 0.2805], ["O", 0.519, 0.7747, 0.2802], ["Zr", 0.4014, 0.6713, 0.8564], ["Zr", 0.1263, 0.5911, 0.8928], ["Si", 0.729, 0.8441, 0.6739], ["Si", 0.4152, 0.4715, 0.1039], ["O", 0.4482, 0.9916, 0.3145], ["O", 0.7833, 0.2388, 0.8742], ["O", 0.4645, 0.5934, 0.1549], ["O", 0.0939, 0.0143, 0.9803], ["O", 0.6257, 0.5213, 0.5578], ["O", 0.3049, 0.9098, 0.1338], ["O", 0.6683, 0.0121, 0.1243], ["O", 0.4622, 0.2265, 0.4153], ["O", 0.2453, 0.6233, 0.7673], ["O", 0.0707, 0.7816, 0.9691], ["O", 0.4374, 0.0654, 0.6236], ["O", 0.9656, 0.3983, 0.6843], ["O", 0.0668, 0.5448, 0.0705], ["O", 0.4834, 0.0038, 0.8421], ["Zr", 0.3614, 0.2128, 0.551], ["O", 0.3939, 0.8073, 0.7573], ["O", 0.8344, 0.0933, 0.4471], ["O", 0.6435, 0.9214, 0.4088], ["O", 0.4275, 0.0835, 0.1269], ["O", 0.6116, 0.1639, 0.7381], ["O", 0.8318, 0.001, 0.2457], ["O", 0.2122, 0.1998, 0.9219], ["O", 0.9939, 0.2786, 0.4328], ["O", 0.205, 0.2672, 0.6965], ["O", 0.0492, 0.6129, 0.7178], ["O", 0.4422, 0.8388, 0.4861], ["O", 0.4406, 0.4862, 0.9637], ["O", 0.6752, 0.7357, 0.6001], ["O", 0.1563, 0.5015, 0.565], ["Si", 0.6449, 0.2355, 0.8542], ["Si", 0.7877, 0.641, 0.3096], ["O", 0.1473, 0.7643, 0.6002], ["O", 0.0073, 0.897, 0.4318], ["O", 0.8435, 0.8853, 0.598], ["O", 0.0089, 0.9146, 0.7894], ["Si", 0.8617, 0.2554, 0.9895], ["O", 0.889, 0.9173, 0.9965], ["Si", 0.5216, 0.6323, 0.2783], ["Si", 0.0858, 0.9484, 0.3233], ["Zr", 0.1417, 0.2477, 0.2938], ["Si", 0.3277, 0.0114, 0.2357], ["O", 0.3791, 0.3151, 0.8281], ["O", 0.4572, 0.567, 0.3826], ["O", 0.2152, 0.2563, 0.4619], ["O", 0.1913, 0.6506, 0.2235], ["Si", 0.163, 0.5195, 0.1789], ["O", 0.9364, 0.5423, 0.8768], ["O", 0.8424, 0.3857, 0.0402], ["Zr", 0.0492, 0.9287, 0.6209], ["Zr", 0.3212, 0.8406, 0.6053], ["O", 0.6332, 0.9458, 0.6773]]}, "structure_after_r2scan": {"lattice_angstrom": [[11.653, 0.185, 0.052], [0.185, 11.265, 0.106], [0.052, 0.106, 11.468]], "sites_fractional": [["Si", 0.0098, 0.9107, 0.9301], ["O", 0.8245, 0.5737, 0.6754], ["O", 0.5907, 0.1727, 0.9677], ["Si", 0.5358, 0.0385, 0.7194], ["O", 0.7556, 0.7921, 0.8046], ["O", 0.6624, 0.1889, 0.2637], ["O", 0.7767, 0.6879, 0.0161], ["O", 0.2911, 0.1523, 0.2635], ["O", 0.013, 0.1112, 0.5796], ["O", 0.1053, 0.1984, 0.1293], ["O", 0.8258, 0.1719, 0.0943], ["O", 0.2701, 0.6855, 0.9795], ["O", 0.8786, 0.5635, 0.2249], ["O", 0.0624, 0.8857, 0.2064], ["Zr", 0.7819, 0.8667, 0.1181], ["Si", 0.1846, 0.6295, 0.632], ["Zr", 0.8885, 0.5413, 0.0534], ["O", 0.807, 0.6087, 0.448], ["Si", 0.5198, 0.8791, 0.3785], ["Zr", 0.8152, 0.9242, 0.4168], ["O", 0.1753, 0.4277, 0.8697], ["Si", 0.9615, 0.1488, 0.4546], ["Si", 0.2375, 0.3047, 0.8299], ["O", 0.6625, 0.5923, 0.2705], ["O", 0.6422, 0.8582, 0.9993], ["O", 0.4067, 0.3709, 0.5876], ["O", 0.9853, 0.2195, 0.9393], ["Zr", 0.489, 0.2036, 0.2549], ["O", 0.32, 0.6518, 0.5718], ["O", 0.1226, 0.4246, 0.2707], ["O", 0.2085, 0.9833, 0.6108], ["O", 0.4504, 0.5306, 0.7514], ["Si", 0.6833, 0.7462, 0.918], ["Si", 0.9419, 0.529, 0.7355], ["O", 0.0447, 0.0944, 0.3417], ["Zr", 0.4561, 0.529, 0.5557], ["O", 0.2783, 0.4663, 0.1177], ["O", 0.4715, 0.3561, 0.1666], ["O", 0.5705, 0.6786, 0.8897], ["Zr", 0.532, 0.0169, 0.0078], ["Si", 0.7343, 0.6021, 0.5711], ["O", 0.597, 0.3682, 0.837], ["Si", 0.0988, 0.1557, 0.997], ["Si", 0.4673, 0.4192, 0.8419], ["Zr", 0.0948, 0.3449, 0.5752], ["Zr", 0.1859, 0.7937, 0.1112], ["O", 0.2274, 0.9519, 0.3399], ["Si", 0.7492, 0.1073, 0.1911], ["O", 0.8041, 0.7751, 0.282], ["O", 0.525, 0.7757, 0.28], ["Zr", 0.3985, 0.6756, 0.8545], ["Zr", 0.1254, 0.5975, 0.892], ["Si", 0.7306, 0.8413, 0.6721], ["Si", 0.4156, 0.4731, 0.106], ["O", 0.4459, 0.9909, 0.3217], ["O", 0.7801, 0.2298, 0.8665], ["O", 0.4662, 0.5941, 0.1565], ["O", 0.0922, 0.0108, 0.9848], ["O", 0.6284, 0.517, 0.5681], ["O", 0.3052, 0.9108, 0.1385], ["O", 0.6677, 0.0112, 0.1281], ["O", 0.4565, 0.2217, 0.4173], ["O", 0.2431, 0.6296, 0.7669], ["O", 0.0666, 0.7804, 0.9705], ["O", 0.4328, 0.0596, 0.6277], ["O", 0.9745, 0.3982, 0.6908], ["O", 0.0677, 0.5422, 0.0698], ["O", 0.4863, 0.9981, 0.8459], ["Zr", 0.3569, 0.2123, 0.5542], ["O", 0.3863, 0.8131, 0.7521], ["O", 0.8363, 0.0973, 0.442], ["O", 0.6476, 0.9223, 0.406], ["O", 0.4306, 0.0811, 0.1312], ["O", 0.604, 0.1619, 0.7361], ["O", 0.8329, 0.9979, 0.2434], ["O", 0.2075, 0.1963, 0.9183], ["O", 0.9921, 0.2873, 0.4311], ["O", 0.2092, 0.2707, 0.6948], ["O", 0.0502, 0.6184, 0.7171], ["O", 0.4545, 0.8322, 0.4916], ["O", 0.44, 0.4862, 0.9651], ["O", 0.6812, 0.7345, 0.596], ["O", 0.1568, 0.5053, 0.5641], ["Si", 0.6429, 0.2316, 0.8498], ["Si", 0.7888, 0.6313, 0.3093], ["O", 0.1482, 0.7703, 0.5972], ["O", 0.0083, 0.899, 0.434], ["O", 0.8432, 0.8852, 0.598], ["O", 0.0081, 0.9212, 0.7907], ["Si", 0.8562, 0.2517, 0.9807], ["O", 0.8859, 0.9198, 0.9967], ["Si", 0.5269, 0.6307, 0.2772], ["Si", 0.0885, 0.9499, 0.3268], ["Zr", 0.1422, 0.2485, 0.292], ["Si", 0.3283, 0.0098, 0.2403], ["O", 0.3776, 0.3138, 0.8316], ["O", 0.4653, 0.5668, 0.3847], ["O", 0.2132, 0.2548, 0.4621], ["O", 0.1863, 0.6553, 0.2201], ["Si", 0.1628, 0.5223, 0.1775], ["O", 0.9424, 0.5474, 0.8779], ["O", 0.8344, 0.3861, 0.0256], ["Zr", 0.0498, 0.9334, 0.6217], ["Zr", 0.3209, 0.8455, 0.598], ["O", 0.6322, 0.9436, 0.6748]]}, "run_times": ["r²SCAN and HSE06 on the channel's crystal in our DFT code (8 atoms): 44 s on 16 vCPUs (Intel Xeon).", "melt, quench and vibrations of the glass with PET-MAD, 6 runs (105 atoms): 914 to 1,838 s each on 4 vCPUs (AMD EPYC, Intel Xeon).", "r²SCAN relaxation of the glass in our DFT code, 6 runs (105 atoms): 167 to 313 s each on 16 vCPUs (AMD EPYC).", "levels of the glass in our DFT code, once with HSE06 and twice with dielectric-dependent PBE0, 6 runs (105 atoms): 193 to 270 s each on 16 vCPUs (AMD EPYC).", "melt and quench of the insulator on the channel with PET-MAD, 10 runs (239 atoms): 1,004 to 1,331 s each on 16 vCPUs (AMD EPYC).", "r²SCAN relaxation of the stack in our DFT code, 10 runs (239 atoms): 202 to 715 s each on 16 vCPUs (AMD EPYC, Intel Xeon)."]}